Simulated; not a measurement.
{"formula": "NiPtBi", "space_group": "P-3m1", "property": "electric field gradients and quadrupole couplings", "method": {"name": "r²SCAN+rVV10", "program": "our DFT code", "known_error": "These runs use our DFT code's usual PAW data, as the ground state did."}, "notes": ["Spin–orbit coupling is left out, which can move the gradients at and beside Pt and Bi. In our tests it moved some heavy elements' by next to nothing, and Bi's in Bi₂Se₃ by over half.", "We haven't compared a gradient at Pt with measurement, so the known error doesn't cover it.", "The gradients are those of the magnetic state, whose order, uneven filling of the orbitals or slight distortion can give a site a gradient or an asymmetry that the structure's symmetry forbids. Where it makes a site's atoms differ, the largest is given. An NQR line leaves out the hyperfine field of that order, which would split it."], "caution": "Some of these results are doubtful; see the notes after them.", "structure": {"cell": {"a": 4.04, "c": 8.304}, "sites": [["Ni", "2d", "1/3", "2/3", 0.0158], ["Pt", "2c", 0, 0, 0.1591], ["Bi", "2d", "1/3", "2/3", 0.6715]], "relaxed_in": "r²SCAN+rVV10", "starting_structure": "a calculated one from the Alexandria database"}, "values": {"sites": {"Ni": {"Vzz_1e21_V_per_m2": -2.63, "asymmetry": 0.0, "isotope": "61Ni", "quadrupole_coupling_size_MHz": 10.3, "highest_NQR_line_MHz": 5.16}, "Pt": {"Vzz_1e21_V_per_m2": -7.45, "asymmetry": 0.0}, "Bi": {"Vzz_1e21_V_per_m2": 4.14, "asymmetry": 0.0, "Vzz_axis": "along c (towards a neighbouring Ni)", "isotope": "209Bi", "quadrupole_coupling_size_MHz": 42.3, "highest_NQR_line_MHz": 7.04}}}, "ground_state": {"method": "r²SCAN+rVV10", "program": "our DFT code", "energy_above_hull_meV_per_atom": 109, "magnetic_order": "ferromagnetic", "kind_of_order_is_decided_in_this_method": false}, "notes_on_the_results": {"notes": ["The gradients are for atoms at rest. Vzz is the tensor's principal value of largest size. A coupling is the size of eQVzz/h, for the isotope's tabulated quadrupole moment Q (Stone, IAEA, INDC(NDS)-0833, 2021, and for Bi arXiv:2503.19488).", "By Löwdin's projections in our DFT code, Bi's p orbital along the axis of Vzz holds 1.05 electrons, and the two across it 1.05 each on average. These counts move charge from anions to cations, so they compare only between sites with like neighbours, and to about 0.03 electron. In our tests an imbalance of under 0.2 electron followed the gradient poorly.", "The gradient at Pt is what is left of large parts that cancel.", "The gradient at Ni is less sure than the known error says. In our repeats of gradients over 0.3 × 10²¹ V/m² that passed our other checks, our DFT code's and VASP's sizes differed by over a quarter at 17 of 48 sites of Ni, against 4% of the sites of most other elements.", "At Ni and Pt, a coarser mesh of k-points may change the gradient by up to a quarter, or by 0.04 × 10²¹ V/m² where it is small.", "The remaining notes are on the crystal's structure and ground state.", "The magnetic order is undecided, since the lowest states are too close to rank with confidence. DFT often gives a metal weak moments that the real one lacks, so this one's may not be real."]}, "run_times": {"this_property": ["Our DFT code, r²SCAN+rVV10 single point with electric field gradients (6 atoms, 4,000 k-points, spin-polarised): 60 s on 16 vCPUs (Intel Xeon).", "Our DFT code, r²SCAN+rVV10 single point with electric field gradients on a coarser k-mesh as a check (6 atoms, 1,944 k-points, spin-polarised): 1.9 min on 4 vCPUs (Intel Xeon).", "Our DFT code, r²SCAN+rVV10 single point (6 atoms, 882 k-points, spin-polarised): 22 s on 16 vCPUs (AMD EPYC).", "Together these used 29 vCPU-minutes."]}}